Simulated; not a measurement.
{"formula": "C14H14N2", "space_group": "P-1", "property": "relaxed structure and formation energy", "method": {"name": "r²SCAN+rVV10", "program": "dft", "known_error": "On molecular and organic crystals with hydrogen in our tests, none with a Hubbard U, it put 14 formation energies 0.1 eV per atom below their measured enthalpies, and made volumes 5% too small, on average. Its competing phases and elements may have used any of our builds. Put on one zero, their energies agreed within 0.13 meV per atom in nine of ten, but about one magnetic run in fifty ended in another state."}, "notes": ["The hull is built from a list of measured and predicted phases of these elements, in the same method. Most of those were relaxed by a learned potential and then loosely by DFT, which in a few left the potential's cell as it was.", "The formation energy leaves out zero-point energy, which matters with so much hydrogen, and in our tests those of compounds rich in N–H bonds lay 0.06 to 0.19 eV per atom below their measured enthalpies.", "The cohesive energy is relative to free atoms, and not to free molecules.", "An organic compound can lie far above the hull and still keep, since its bonds change only over high barriers.", "The groups are judged by their atoms' distances, and leave out bonds to metals.", "A label such as C1 counts that element's sites, in the structure's order.", "The formation energy is relative to graphite, H₂ molecules and N₂ molecules.", "Our list of phases has no other structure of this formula, so none was compared.", "In a crystal of molecules, the gap in r²SCAN+rVV10 was typically 35 to 45% narrower than by G₀W₀ in our tests."], "structure": {"cell": {"a": 7.057, "b": 7.769, "c": 10.581, "alpha": 80.07, "beta": 73.23, "gamma": 81.08}, "sites": [["C", "2i", 0.031, 0.2567, 0.082], ["C", "2i", 0.052, 0.2195, 0.3083], ["C", "2i", 0.1169, 0.294, 0.1756], ["C", "2i", 0.101, 0.8877, 0.6529], ["C", "2i", 0.1203, 0.8526, 0.8789], ["C", "2i", 0.1897, 0.9239, 0.7461], ["C", "2i", 0.22, 0.6978, 0.3336], ["C", "2i", 0.2857, 0.2238, 0.6587], ["C", "2i", 0.2795, 0.7823, 0.2043], ["C", "2i", 0.3223, 0.5369, 0.3721], ["C", "2i", 0.3577, 0.0387, 0.7026], ["C", "2i", 0.4409, 0.7089, 0.1111], ["C", "2i", 0.4586, 0.4514, 0.8504], ["C", "2i", 0.4839, 0.4622, 0.2785], ["H", "2i", 0.0813, 0.3128, -0.0216], ["H", "2i", 0.1233, 0.2446, 0.3805], ["H", "2i", 0.093, 0.7555, 0.4049], ["H", "2i", 0.1543, 0.9435, 0.5492], ["H", "2i", 0.1647, 0.5227, 0.572], ["H", "2i", 0.1866, 0.8813, 0.9524], ["H", "2i", 0.2344, 0.3794, 0.1468], ["H", "2i", 0.1808, 0.299, 0.7333], ["H", "2i", 0.1988, 0.9072, 0.177], ["H", "2i", 0.3336, 0.5121, 0.9215], ["H", "2i", 0.4224, 0.0351, 0.7855], ["H", "2i", 0.4748, 0.9884, 0.6202], ["H", "2i", 0.4367, 0.6614, 0.6918], ["H", "2i", 0.4883, 0.7754, 0.0102], ["N", "2i", 0.2609, 0.4545, 0.5012], ["N", "2i", 0.3392, 0.2893, 0.536]], "relaxed_in": "r²SCAN+rVV10", "before_relaxation": {"source": "a measured one from the Crystallography Open Database", "space_group": "P-1", "cell": {"a": 7.352, "b": 7.88, "c": 10.978, "alpha": 78.29, "beta": 73.39, "gamma": 81.91}, "sites": [["C", "2i", 0.0216, 0.2541, 0.0889], ["C", "2i", 0.0389, 0.2219, 0.3042], ["C", "2i", 0.1022, 0.2929, 0.1765], ["C", "2i", 0.106, 0.8859, 0.6556], ["C", "2i", 0.1242, 0.8553, 0.871], ["C", "2i", 0.1908, 0.9258, 0.7428], ["C", "2i", 0.2306, 0.6975, 0.3281], ["C", "2i", 0.2853, 0.2252, 0.6491], ["C", "2i", 0.2884, 0.7827, 0.203], ["C", "2i", 0.3225, 0.5385, 0.3673], ["C", "2i", 0.3514, 0.0429, 0.697], ["C", "2i", 0.4394, 0.711, 0.1145], ["C", "2i", 0.4697, 0.446, 0.8464], ["C", "2i", 0.4743, 0.4669, 0.278], ["H", "2i", 0.0653, 0.3017, 0.0011], ["H", "2i", 0.095, 0.2471, 0.3647], ["H", "2i", 0.1281, 0.7473, 0.3873], ["H", "2i", 0.1483, 0.9334, 0.5677], ["H", "2i", 0.1711, 0.5064, 0.5494], ["H", "2i", 0.1782, 0.8816, 0.9322], ["H", "2i", 0.2004, 0.3678, 0.1494], ["H", "2i", 0.2058, 0.2935, 0.7079], ["H", "2i", 0.2252, 0.8905, 0.1772], ["H", "2i", 0.3671, 0.495, 0.9058], ["H", "2i", 0.4072, 0.0419, 0.7682], ["H", "2i", 0.451, 0.9979, 0.6275], ["H", "2i", 0.4619, 0.6409, 0.697], ["H", "2i", 0.4787, 0.7692, 0.029], ["N", "2i", 0.2587, 0.4545, 0.4938], ["N", "2i", 0.3344, 0.2892, 0.5307]]}}, "values": {"formation_energy_eV_per_atom": 0.01, "energy_above_hull_meV_per_atom": 193, "cohesive_energy_eV_per_atom": 5.0, "band_gap_eV": 2.96, "gap_is_direct": false, "least_direct_gap_eV": 2.99, "density_g_per_cm3": 1.28, "volume_Å3_per_atom": 9.06, "magnetic_order": "none", "covalent_groups_of_non_metals_per_formula_unit": {"C14H14N2": 1}, "dimensions_of_bonding": 0, "is_polar": false, "nearest_neighbours_Å": {"H–N": 1.02, "C–H": 1.08, "C–N": 1.28, "C–C": 1.39}, "neighbours": {"C1, C2, C3, C4, C5, C7, C9, C12, C13 and C14": "1 H at 1.08 to 1.09 Å and 2 C at 1.39 to 1.40 Å (C–C–C 119 to 121°)", "C6": "3 C (1 at 1.39, 1 at 1.40 and 1 at 1.51 Å)", "C8": "1 H at 1.10 Å, 1 N at 1.28 Å and 1 C at 1.49 Å (N–C–C 120°)", "C10": "1 N at 1.38 Å and 2 C at 1.40 Å", "C11": "2 H at 1.09 Å (108° apart) and 2 C at 1.49 and 1.51 Å (C–C–C 111°)", "H1, H2, H3, H4, H6, H7, H8, H9, H10, H11, H12, H13 and H14": "1 C at 1.08 to 1.10 Å", "H5": "1 N at 1.02 Å", "N1": "1 H at 1.02 Å, 1 N at 1.35 Å and 1 C at 1.38 Å (N–N–C 120°)", "N2": "1 C at 1.28 Å and 1 N at 1.35 Å (C–N–N 118°)"}, "lowest_mixture_of_other_formulas": [{"formula": "C", "share_of_atoms": 0.4}, {"formula": "CH4", "space_group": "I-43m", "share_of_atoms": 0.333, "formation_energy_eV_per_atom": -0.258, "structure_is_from": "the Materials Project"}, {"formula": "NH3", "space_group": "P2_13", "share_of_atoms": 0.267, "formation_energy_eV_per_atom": -0.365, "structure_is_from": "the Materials Project"}], "energy_above_that_mixture_meV_per_atom": 193}, "measured": ["Measured at 243 K: a = 7.352 Å, b = 7.880 Å, c = 10.978 Å, α = 78.29°, β = 73.39° and γ = 81.91° (Zeitschrift für Kristallographie - New Crystal Structures 227, 247, 2012; COD 8103377). The relaxed volume is 8.5% smaller. In the measured cell, the relaxed fractional coordinates put every atom but H within 0.12 Å of its measured place, and every H within 0.31 Å. A measured place of H is often rough, above all where it was found with X-rays, which hardly see H and put it too near the atom that it is bonded to."], "notes_on_the_results": {"notes": ["DFT reaches this structure both by itself and after a learned potential has taken the relaxation's first steps. No distortion of lower symmetry was looked for, except any that an order of spins or orbitals brings, so the crystal may be unstable against one.", "Its volume ends 9% smaller than in the measured structure from which it began. The calculation leaves out thermal and zero-point expansion.", "The strongest bonds, judged by their lengths, form separate C₁₄H₁₄N₂ groups, and the shortest contact between those is H–H at 2.34 Å. Between atoms other than H it is C–N at 3.36 Å.", "No moments survive from a start with parallel spins.", "The band gap is indirect, from the zone-boundary point k = (0, 0.5, 0) to a point near k = (0.27, 0.04, 0.01). The least direct gap lies at Γ. Here k is in the reciprocal axes of the conventional cell."]}, "run_times": {"relaxation_and_ground_state": ["The learned potential PET-MAD, first guess at the structure, which DFT may not use (60 atoms): 35 s on 4 vCPUs (AMD EPYC).", "r²SCAN+rVV10 single point, 2 runs (60 atoms, 18 k-points, spin-polarised): 12 to 14 s each on 16 vCPUs (AMD EPYC).", "r²SCAN+rVV10 relaxation, 5 runs (60 atoms): from 10 s (18 k-points, 2 steps) to 34 s (18 k-points, 14 steps) on 16 vCPUs (AMD EPYC), summing to 1.7 min.", "r²SCAN+rVV10 single point with band energies, 3 runs (60 atoms, 18 k-points): from 9 s (bands at 15 k-points) to 34 s (bands at 107 k-points) on 16 vCPUs, summing to 60 s.", "Together these used 52 vCPU-minutes."]}}